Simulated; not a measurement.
{"formula": "SiSe2", "space_group": "Ibam", "property": "self-trapping of a carrier as a small polaron", "of": {"carrier": "electron"}, "method": {"name": "r²SCAN+rVV10 supercell at one k-point, searched from several distortions in PBEsol, with the carrier's self-interaction avoided by taking its energy from an orbital of the distorted, neutral cell and its forces from a run with a twentieth of it", "program": "VASP 6.6.1, with our DFT code for the permittivities", "known_error": "In 34 cases in oxides and halides, of which only three were free holes, it agreed with measurement on whether a carrier traps itself."}, "notes": ["A starting distortion around a single atom was calculated for Si, and for no other element.", "The remaining notes are on the crystal's structure and ground state.", "A real form can lie above another if it is made at high pressure or temperature. DFT can also misrank two forms, as r²SCAN puts rutile above anatase, and hcp Co above bcc.", "The gap in r²SCAN+rVV10 is typically 20 to 30% too narrow, by our tests."], "caution": "The crystal's structure or ground state is in some doubt; see the notes after the results.", "structure": {"cell": {"a": 5.999, "b": 9.57, "c": 5.849}, "sites": [["Si", "4a", 0, 0, 0.25], ["Se", "8j", 0.2146, 0.1244, 0]], "relaxed_in": "r²SCAN+rVV10", "starting_structure": "a measured one from the Crystallography Open Database"}, "values": {"trapping_energy_eV": 0.0}, "ground_state": {"method": "r²SCAN+rVV10", "program": "our DFT code", "energy_above_hull_meV_per_atom": 15, "magnetic_order": "none"}, "notes_on_the_results": {"notes": ["The supercell has 48 atoms, and its images lie 11.7 Å apart. In that cell, at one mean-value k-point, away from Γ, VASP relaxed two starting distortions with PBEsol, in which none bound the electron, and then the likeliest of them with r²SCAN+rVV10. In r²SCAN+rVV10, at that k-point, the undistorted cell's lowest empty orbital is 58% on Se and 42% on Si, counting only what lies within spheres about the atoms, which would miss much of it if it is s-like.", "No self-trapped electron was found. From the likeliest starting structure it spread too far to count as localised in both functionals, even when the forces that it exerts on the atoms were artificially increased. So the trapping energy is given as 0. A large polaron, wider than the cell, isn't ruled out.", "The remaining notes are on the crystal's structure and ground state.", "The crystal lies 15 meV per atom above another structure of this formula, one built by analogy with a form of SiS₂, in space group P2_1/c, whose strongest bonds, judged by their lengths, form layers."]}, "run_times": {"this_property": ["Our DFT code, r²SCAN single point, 2 runs (6 atoms): 4 s (72 k-points) and 8 s (245 k-points) on 4 vCPUs (Intel Xeon 6975P-C).", "Our DFT code, r²SCAN single point with band energies, 2 runs (6 atoms, 72 k-points): 6 s (bands at 11 k-points) and 15 s (bands at 78 k-points) on 4 vCPUs.", "Our DFT code, r²SCAN DFPT Γ-point phonons, permittivity and Born charges with their ground state (6 atoms, 5×5×5 k-mesh, further k-points of its own for the field's response): 60 s on 4 vCPUs (Intel Xeon Platinum 8488C).", "pydefect, finite-size charge corrections, 2 runs: 2 s each on 4 vCPUs (Intel Xeon)."]}}